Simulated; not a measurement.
{"formula": "ZrMnSi", "space_group": "P-62m", "property": "magnetocrystalline anisotropy and orbital moments", "method": {"name": "r²SCAN with spin–orbit coupling, in the projected form, by second variation, summed by tetrahedra, without the spins' canting", "program": "dft", "known_error": "On 20 ferromagnetic metals in our tests, given their measured structures and orders, it had the measured easy direction for 16 and the anisotropy constant within a factor of two for 10, but another order can reverse its sign. r²SCAN has no unique form for spins that can tilt. On 60 random magnets with small cells, in the DFT code but with smearing, older PAW data and coarser k-meshes, the spin–orbit part in its multicollinear form, which we trust less, differed from the projected form's by a median of 21%, and had the other sign for 6."}, "notes": ["The anisotropy is for 0 K, and includes the dipolar energy. We haven't tested the orbital moments against measurements.", "An element's sites are numbered as they come in the structure.", "The remaining notes are on the crystal's structure and ground state.", "r²SCAN can give a metal moments that are too large, or that the real one lacks, and can choose the wrong order.", "r²SCAN's large moments on Mn made several metals' volumes over 5% too large in our tests."], "caution": "The crystal's structure or ground state is in some doubt; see the notes after the results.", "structure": {"cell": {"a": 6.693, "c": 3.783}, "sites": [["Zr", "3f", 0.4141, 0, 0], ["Mn", "3g", 0.7575, 0, 0.5], ["Si", "1a", 0, 0, 0], ["Si", "2d", "1/3", "2/3", 0.5]], "relaxed_in": "r²SCAN", "starting_structure": "a calculated one from the Open Quantum Materials Database"}, "values": {"anisotropy_constant_MJ_per_m3": -0.27, "anisotropy_energy_meV_per_magnetic_atom": -0.082, "easy_plane_at_right_angles_to": "c", "direction_is_clear_of_the_k_point_error": true, "field_that_turns_it_out_of_the_plane_T": 1.1, "spin_magnetisation_T": 0.64, "orbital_moments_μB": {"spins along c": {"Zr": -0.014, "Mn": 0.01, "Si1": 0.0}, "spins along a": {"Zr": -0.013, "Mn": 0.01, "Si1": -0.005}}}, "ground_state": {"method": "r²SCAN", "program": "dft", "energy_above_hull_meV_per_atom": 10, "magnetic_order": "ferromagnetic"}, "notes_on_the_results": {"notes": ["Spin–orbit coupling is added to the collinear state by second variation. In r²SCAN the spin moments within atomic spheres are Zr −0.34, Mn 3.27, Si1 −0.10 μB. The magnetic atoms are taken to be those of Mn.", "The spins lie in the plane at right angles to c. Along c they cost 0.082 meV per magnetic atom more, so K = −0.270 MJ/m³, to within about 0.014 from the k-points and how they are summed.", "In meV per magnetic atom, the energy along a less that along c is made of −0.062 from spin–orbit coupling in second variation with smearing, +0.000 from removing the smearing and −0.020 from the dipolar fields between the atoms (without a sample's shape). Half the change in each element's spin–orbit energy is Zr −0.090, Mn +0.028, Si −0.001. That splits what two elements cause together equally between them, and would add up to the first part if second order were exact.", "Orbital moments are means over a site's atoms, projected on orthogonalised (Löwdin) atomic orbitals, in second variation, and positive where parallel to the atom's spin.", "As a magnet it has no easy axis, and so no magnetic hardness.", "The dipolar part is summed over the spin density of the run without spin–orbit coupling. It leaves out each atom's field on itself, taking an atom to be all the points that lie nearest to it.", "In its projected form, r²SCAN sees the spin density only along the direction that is being tested, so a tilt of the spins away from that direction has no exchange field. Symmetry lets the spins cant when they lie along some of these directions. The projected form leaves out the energy of that canting, which can exceed the whole anisotropy, and reverse its sign.", "The finest k-mesh has 2,880 points. The directions' energies are summed on it by tetrahedra, which have no smearing but converge more slowly with the k-mesh. The density, the spin and orbital moments and the elements' shares have a Gaussian smearing of 0.1 eV. The PAW data and the cutoff, of 528 eV, are the defaults of the DFT code.", "The remaining notes are on the crystal's structure and ground state.", "The crystal lies 10 meV per atom above another structure of this formula, one from the Materials Project in space group Pnma."]}, "run_times": {"this_property": ["r²SCAN single point (9 atoms, 360 k-points, spin-polarised): 58 s on 4 vCPUs (Intel Xeon).", "NumPy and SciPy, dipolar sum over the spin density: 9 s on 4 vCPUs (Intel Xeon).", "r²SCAN single point with force-theorem magnetic anisotropy, continued from the converged state (9 atoms, 360 k-points, 2,880-point k-mesh for the non-self-consistent bands, spin-polarised): 6.0 min on 4 vCPUs (Intel Xeon).", "Together these used 29 vCPU-minutes."]}}